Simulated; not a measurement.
{"formula": "Cs3Sc3NpSe8", "space_group": "R-3m", "property": "Bader charges", "method": {"name": "r²SCAN+rVV10, with Bader's analysis of the density", "program": "our DFT code", "known_error": "In our tests on over 100 crystals, our DFT code's and VASP's mean charges of an element differed by 0.01 e in the median, and by about 0.3 e at most, in perchlorates, where our DFT code's match a calculation with all the electrons."}, "notes": ["Sites are numbered by element in the order of the structure's list, and are given only where an element's atoms differ by 0.05 e or more.", "A Bader charge is not an oxidation state: in a salt it's usually smaller, and in an alloy it also counts how the atoms share the space.", "Our own script averages the atoms' charges, and gives any maximum of the density on a bond between two like atoms of a non-metal or metalloid to those atoms.", "The values leave out spin–orbit coupling.", "The remaining notes are on the crystal's structure and ground state.", "A partly filled 5f shell has several states in r²SCAN, and a calculation can end in one that is up to 0.1 eV per atom above the lowest, with another gap and another ranking of the magnetic orders.", "The ground state's moments on neptunium are the spins alone, without the orbital moments that spin–orbit coupling brings. The real moments on neptunium, and their order, may be quite different, or they may vanish.", "r²SCAN puts the filled 5f levels of neptunium too high and the empty ones too low, so the real gap may be much wider than r²SCAN's.", "With spin–orbit coupling a gap in r²SCAN+rVV10 is usually too narrow, so it needn't be nearer the real one than the gap without.", "r²SCAN+rVV10 can choose the wrong magnetic order, or give one to a crystal that really has none."], "caution": "The crystal's structure or ground state is in some doubt; see the notes after the results.", "values": {"mean_charges_e": {"Cs": 0.79, "Sc": 1.82, "Np": 1.89, "Se": -1.21}, "charges_of_unlike_sites_e": {"Se1": -1.29, "Se2": -1.19}, "mean_basin_volumes_Å3": {"Cs": 36.5, "Sc": 11.0, "Np": 20.1, "Se": 35.9}}, "structure": {"cell": {"a": 7.997, "c": 25.132}, "sites": [["Cs", "9d", 0.5, 0, 0.5], ["Sc", "9e", 0.5, 0, 0], ["Np", "3a", 0, 0, 0], ["Se", "6c", 0, 0, 0.2747], ["Se", "18h", 0.1613, 0.8387, 0.6063]], "relaxed_in": "r²SCAN+rVV10", "starting_structure": "a calculated one from the Alexandria database"}, "ground_state": {"method": "r²SCAN+rVV10", "program": "our DFT code", "energy_above_hull_meV_per_atom": 2, "magnetic_order": "antiferromagnetic", "kind_of_order_is_decided_in_this_method": false}, "notes_on_the_results": {"notes": ["The basins leave out 3% of the cell, where the density is under 0.001 electrons per bohr³.", "The remaining notes are on the crystal's structure and ground state.", "The magnetic order is undecided, since the states that were compared may fill their orbitals differently.", "The ground state's band edges weren't searched for again with spin–orbit coupling, so its gap with that may be too wide."]}, "run_times": {"this_property": ["Our DFT code, r²SCAN+rVV10 single point with Bader charges (30 atoms, 50 k-points, spin-polarised): 2.2 min on 16 vCPUs (AMD EPYC)."]}}